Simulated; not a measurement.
{"formula": "BaRh2Bi2", "space_group": "P2_1/m", "property": "relaxed structure and formation energy", "method": {"name": "r²SCAN+rVV10", "program": "dft"}, "notes": ["A learned potential took the relaxation's first steps, and DFT finished it. No distortion of lower symmetry was looked for, except any that an order of spins or orbitals brings, so the crystal may be unstable against one.", "The values with spin–orbit coupling rest on a further run, with no atom moved. All the others leave it out. In our tests on four compounds of Pb, formation energies lay 0.12 eV per atom below measured enthalpies on average without the coupling, and 0.03 below with it.", "The hull is built from a list of measured and predicted phases of these elements, in the same method. Most of those were relaxed by a learned potential and then loosely by DFT, which in a few left the potential's cell as it was.", "In our tests the cohesive energies of 22 transition metals missed by 0.4 eV per atom on average, and a compound carries its elements' errors in proportion.", "Without spin–orbit coupling, which lowers free atoms of Tl, Pb, Bi and Po, the cohesive energy is too high.", "The states at the Fermi level are averaged over about 0.1 eV.", "A label such as Rh1 counts that element's sites, in the structure's order.", "The formation energy is relative to bcc Ba, fcc Rh and rhombohedral Bi."], "caution": "Some of these results are doubtful; see the notes after them.", "structure": {"cell": {"a": 4.892, "b": 4.807, "c": 10.51, "beta": 91.98}, "sites": [["Ba", "2e", 0.2371, 0.25, 0.2447], ["Rh", "2e", 0.2621, 0.25, 0.6244], ["Rh", "2e", 0.8129, 0.25, 0.0056], ["Bi", "2e", 0.2916, 0.25, 0.8842], ["Bi", "2e", 0.7528, 0.25, 0.5016]], "relaxed_in": "r²SCAN+rVV10", "before_relaxation": {"source": "a calculated one from the Alexandria database", "space_group": "P2_1/m", "cell": {"a": 4.938, "b": 4.841, "c": 10.767, "beta": 91.86}, "sites": [["Ba", "2e", 0.2362, 0.25, 0.2445], ["Rh", "2e", 0.2622, 0.25, 0.6263], ["Rh", "2e", 0.8109, 0.25, 0.0039], ["Bi", "2e", 0.2909, 0.25, 0.8841], ["Bi", "2e", 0.7525, 0.25, 0.5012]]}}, "values": {"formation_energy_eV_per_atom": -0.524, "energy_above_hull_meV_per_atom": 16, "cohesive_energy_eV_per_atom": 4.32, "band_gap_eV": 0.0, "states_at_fermi_level_per_eV_per_atom": 0.55, "unenhanced_sommerfeld_coefficient_mJ_per_K2_per_mol_of_atoms": 1.29, "density_g_per_cm3": 10.23, "volume_Å3_per_atom": 24.7, "magnetic_order": "none", "formation_energy_with_spin_orbit_eV_per_atom": -0.481, "band_gap_with_spin_orbit_eV": 0.0, "states_at_fermi_level_with_spin_orbit_per_eV_per_atom": 0.57, "dimensions_of_bonding": 3, "is_polar": false, "nearest_neighbours_Å": {"Rh–Bi": 2.71, "Ba–Rh": 3.2}, "neighbours": {"Ba": "8 Rh at 3.20 to 3.84 Å and 9 Bi at 3.59 to 3.81 Å", "Rh1": "5 Bi at 2.73 to 2.77 Å and 4 Ba (2 at 3.67 and 2 at 3.72 Å)", "Rh2": "4 Bi (1 at 2.71, 2 at 2.72 and 1 at 2.81 Å), 2 Rh at 3.03 Å and 4 Ba (1 at 3.20, 2 at 3.57 and 1 at 3.84 Å)", "Bi1": "5 Rh at 2.71 to 2.81 Å and 5 Ba (2 at 3.63, 2 at 3.75 and 1 at 3.81 Å)", "Bi2": "4 Rh (2 at 2.74, 1 at 2.76 and 1 at 2.77 Å), 4 Bi (2 at 3.41 and 2 at 3.45 Å) and 4 Ba (2 at 3.59, 1 at 3.63 and 1 at 3.65 Å)"}, "lowest_mixture_of_other_formulas": [{"formula": "BaRhBi2", "space_group": "Cmcm", "share_of_atoms": 0.8, "formation_energy_eV_per_atom": -0.675, "structure_is_from": "Alexandria"}, {"formula": "Rh", "share_of_atoms": 0.2}], "energy_above_that_mixture_meV_per_atom": 16}, "notes_on_the_results": {"notes": ["Learned potentials relaxed some other structures of this formula and put them higher, and DFT didn't calculate them, so one may still be lower. The nearest is in space group I4/mmm, and is estimated to lie about 45 meV per atom higher.", "The relaxed crystal is itself among the listed phases, one from Alexandria.", "No lower state came from starting with parallel or opposed spins."], "on_the_method": {"known_error": "On compounds with a large volume per atom in our tests, it missed measured formation enthalpies by 0.06 eV per atom and volumes by 1.7% on average. Its competing phases and elements may have used any of our builds. Put on one zero, their energies agreed within 0.13 meV per atom in nine of ten, but about one magnetic run in fifty ended in another state."}}, "run_times": {"relaxation_and_ground_state": ["The learned potential PET-MAD, first guess at the structure, which DFT may not use (10 atoms): 11 s on 4 vCPUs (Intel Xeon).", "r²SCAN+rVV10 single point, 3 runs (10 atoms): from 14 s (144 k-points, light settings) to 17 s (128 k-points, light settings) on 4 vCPUs (AMD EPYC), summing to 48 s.", "r²SCAN+rVV10 single point, 9 runs: from 8 s (10 atoms, 128 k-points, spin-polarised, light settings) to 17 s (20 atoms, 72 k-points, spin-polarised, light settings) on 16 vCPUs (AMD EPYC), summing to 1.7 min.", "r²SCAN+rVV10 relaxation (10 atoms, 168 k-points, 5 steps): 14 s on 16 vCPUs (AMD EPYC).", "r²SCAN+rVV10 single point with band energies (10 atoms, 196 k-points, bands at 282 k-points): 15 s on 16 vCPUs (AMD EPYC).", "r²SCAN+rVV10 single point with density of states (10 atoms, 72 k-points, 576-point k-mesh for the density of states): 16 s on 16 vCPUs (AMD EPYC).", "r²SCAN+rVV10+SOC single point with density of states (10 atoms, 72 k-points, 576-point k-mesh for the density of states): 56 s on 16 vCPUs (AMD EPYC).", "Together these used 58 vCPU-minutes."]}}